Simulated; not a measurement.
{"defect": "interstitial Zn", "place": "1.6 Å into the amorphous Al₂O₃ from interface 2, amorphous InGa₃Zn₂O₈ over amorphous Al₂O₃", "stack": "amorphous Al₂O₃ on amorphous InGa₃Zn₂O₈", "series": ["interstitial Zn in a stack of amorphous Al₂O₃ on amorphous InGa₃Zn₂O₈, by its depth at interface 2, amorphous InGa₃Zn₂O₈ over amorphous Al₂O₃"], "model": "The clean cell has 270 atoms and is 11.0 × 11.0 Å in the plane. It repeats 14 Å of amorphous InGa₃Zn₂O₈ and 11 Å of amorphous Al₂O₃, with no vacuum. The periodic stack has 14 Å of amorphous InGa₃Zn₂O₈ and 11 Å of amorphous Al₂O₃, with two abrupt interfaces and no hydrogen. Both glasses were melted and quenched together, with walls to keep their cations from mixing, on the learned potential NEP89, and then annealed on the learned potential PET-MAD, while a restraint kept the layers from polarising along the normal. This one was chosen from 8 that r²SCAN relaxed, by their energies, gaps, built-in fields and odd coordinations. It was quenched as InGaZnO₄, and Ga then replaced half of the In, evenly in depth and on the sites with fewer neighbours. r²SCAN aged it by keeping whichever of 1022 local disturbances lowered it, and relaxed its atoms and its period at a fixed area. The glass rearranged on that replacement, with atoms moving by up to 2.2 Å, so a site may have other neighbours than in the InGaZnO₄ stack. It is one model of many possible local structures.", "method": "Plane-wave PAW DFT in our DFT code, with waves that fade out about a cutoff of 510 eV and end at 561, the one k-point (¼, ¼, ¼) and 0.01 eV of Gaussian smearing. The meta-GGA r²SCAN and the screened hybrid HSE06 each relaxed all the atoms, at a fixed lattice. The learned potential PET-MAD, which knows no charge, relaxed 74 starts near this site and proposed 24 forms. Rough neutral single points, and then the relaxed states' orbitals, suggested which charges could be stable with the Fermi level between about 0.0 and 4.5 eV on HSE06's scale below. No charge past ±4 was tried, nor past ±2 in a cell that differs from the clean one only by an O atom or an added H. r²SCAN relaxed the likeliest forms, and some that were built by rule, with the charge +2, +1 or 0. In each charge that it held, it also relaxed any new form among the lowest two that another learned potential found from those forms and 32 or more distortions. That search had two rounds, whose starts and forms are counted together, repeats included. The second had more and other distortions, and handed up to twice as many forms to r²SCAN. HSE06 relaxed the lowest of them and further starts, with the charge +2 or +1. Each charge's lowest state was then solved again, in every functional, with a free spin and a search for lower electronic states. A charge counts only if it stays at the defect. Its periodic images are removed by this study's own solution of Komsa and Pasquarello's model, with a Gaussian charge and a fitted dipole between layers of calculated permittivity, lined up at the far atoms. As a check, HSE06 relaxed each state again in a cell of twice the area, without that search. A layer's band edges are calculated apart, in the same functional on a k-mesh, and lined up by the potential at its inner atoms. They are the bulk material's, and lack a thin layer's confinement, though a monolayer's are those of the lone sheet. A crystal's have r²SCAN's shift from spin–orbit coupling, which nothing else has, and a glass's lie in the tails of its bands. No energy has vibrations or temperature.", "known_errors": "Against 10 measured levels of dangling bonds at Si and SiC under SiO₂, HSE06 was 0.58 eV off on average (28% of the gap). That failed our check, as it did no better between like cases than predicting no change. On Si its +1/0 levels were on average 0.31 eV too low (28%), and its 0/−1 levels 0.13 eV too high (12%). On SiC those of a C adatom over a second-layer C, which may not be the measured centre, were 2.01 eV too high (62%). Against 46 measured levels of main-group defects in bulk crystals, placed in the middle of such stacks' channels, HSE06 gave a value for 43, and was 0.13 eV off on average (7% of the gap). That missed our marks, but beat predicting no change between like cases. Against 24 measured levels of transition metals placed likewise, HSE06 was 0.18 eV off on average (13% of the gap). That passed our check. Against 9 measured levels in insulators, which are less surely assigned, HSE06 gave a value for 7, and was 0.54 eV off on average (8% of the insulator's calculated gap), mostly too low. That missed our marks, but beat predicting no change between like cases. Against 36 measured valence offsets at insulators, HSE06 was 0.73 eV off on average (36% of their size), mostly too low. That missed our marks, but beat predicting no change between like cases. HSE06's isotropic hyperfine couplings were a median of 22% from 9 measured ones. That missed our marks, but beat predicting no change between like cases. A 4×4 k-mesh moved r²SCAN's formation energies of seven defects by up to 0.03 eV (about 1%) in a stack on Si that is 12 Å wide, and a Si vacancy's by 0.18 eV (about 5%) in one of 11 Å. The search for forms had one round unless the method says two, and it can miss a lower one, above all in a glass. After one round, a harder search put some charge over 0.1 eV lower in r²SCAN in 18 of 70 random defects, by 0.55 eV on average (19% of those formation energies) and up to 1.3. After two, a third round did so in 8 of 50 others, by 0.47 eV on average (23% of those formation energies) and up to 1.0. A state with fewer than two unpaired electrons had our DFT code's light search for lower electronic states, and its standard one lowered none of 180 such states. In 139 defects, VASP's r²SCAN levels on the same structures differed by 0.02 eV on average (0.8% of the first layer's HSE06 gap).", "notes": ["None of the other charges that were tried gave HSE06 a deep level in that range. This cell can't show a shallow level.", "The defect may have further levels in its own layer's wider gap, since a charge whose orbital lies in the bands of amorphous InGa₃Zn₂O₈ can't be kept on it here.", "In HSE06 the valence band of amorphous Al₂O₃ reaches into the gap of amorphous InGa₃Zn₂O₈, to 0.35 eV, so a level or a Fermi level under that lies in that band."], "conventions": "Edges, levels and orbitals count from each functional's own valence edge of amorphous InGa₃Zn₂O₈, where that layer comes nearest to the defect. A formation energy has the Fermi level there, and exchanges atoms with hcp Zn. A solid element has its r²SCAN structure, a dense k-mesh, and no spin unless it's Cr, Mn, Fe, Co or Ni. A hybrid's energy for a metal is a doubtful zero, as the program often warned there of an unstable state, and its search lowered Co and Ni by 0.1 to 0.3 eV an atom. Atoms keep their numbers in the clean stack. The near atoms' places count from the defect's centre, with z across the layers. Each is at its periodic image nearest that, so a bond may cross the cell's edge. An IAO charge is an atom's charge in our DFT code's intrinsic atomic orbitals.", "band_edges_eV": {"HSE06": {"amorphous InGa₃Zn₂O₈": {"valence": 0.0, "conduction": 2.86}, "amorphous Al₂O₃": {"valence": 0.35, "conduction": 5.78}}, "HISS": {"amorphous InGa₃Zn₂O₈": {"valence": 0.0, "conduction": 3.81}, "amorphous Al₂O₃": {"valence": 0.31, "conduction": 6.82}}, "TASK": {"amorphous InGa₃Zn₂O₈": {"valence": 0.0, "conduction": 2.71}, "amorphous Al₂O₃": {"valence": 0.24, "conduction": 6.36}}, "r²SCAN": {"amorphous InGa₃Zn₂O₈": {"valence": 0.0, "conduction": 1.71}, "amorphous Al₂O₃": {"valence": 0.31, "conduction": 4.68}}}, "lowest held charges as the Fermi level rises through the gap of amorphous InGa₃Zn₂O₈": {"HSE06": ["+2"], "HISS": ["+2"], "TASK": ["+2"], "r²SCAN": ["+2"]}, "charge_states": [{"charge": "+2", "formation_energy_eV": {"HSE06": -6.03, "HISS": -7.34, "r²SCAN": -4.36}, "in_HSE06": {"net_spin_moment_mu_B": 0, "atoms": [{"atom": "Zn271", "bonds_angstrom": {"O123": 1.997, "O118": 2.017, "O209": 2.115, "O73": 2.152}, "bond_angles_degrees": [77.0, 87.4, 99.6, 106.5, 117.7, 142.3], "iao_charge": 1.56}, {"atom": "O82", "bonds_angstrom": {"Al172": 1.881, "Al153": 1.92, "Al176": 2.049, "Al171": 2.135}, "bond_angles_degrees": [88.7, 90.0, 93.5, 96.6, 98.2, 172.6], "iao_charge": -0.87, "iao_charge_in_the_clean_stack": -0.87}, {"atom": "Al149", "bonds_angstrom": {"O105": 1.736, "O204": 1.756, "O134": 1.761, "O130": 1.784}, "bond_angles_degrees": [92.8, 93.9, 114.9, 115.1, 117.4, 118.5], "iao_charge": 1.31, "iao_charge_in_the_clean_stack": 1.29}, {"atom": "O118", "bonds_angstrom": {"Al191": 1.748, "Zn271": 2.017, "In27": 2.148}, "bond_angles_degrees": [91.8, 103.2, 151.1], "iao_charge": -0.97, "iao_charge_in_the_clean_stack": -0.88}, {"atom": "Al143", "bonds_angstrom": {"O136": 1.801, "O92": 1.815, "O96": 1.839, "O86": 1.886, "O89": 2.118}, "iao_charge": 1.27, "iao_charge_in_the_clean_stack": 1.23}, {"atom": "Al146", "bonds_angstrom": {"O225": 1.797, "O133": 1.831, "O115": 1.832, "O113": 1.836}, "bond_angles_degrees": [80.8, 92.0, 101.8, 104.7, 110.0, 161.3], "iao_charge": 1.38, "iao_charge_in_the_clean_stack": 1.35}, {"atom": "O213", "bonds_angstrom": {"Al167": 1.786, "Al189": 1.885, "Al186": 1.961}, "bond_angles_degrees": [93.3, 114.6, 116.9], "iao_charge": -0.87, "iao_charge_in_the_clean_stack": -0.85}], "new_bonds_angstrom": {"In27–O198": 2.39, "O73–Zn271": 2.15, "O82–Al176": 2.05, "O118–Zn271": 2.02, "O123–Zn271": 2.0, "Al166–O236": 2.12, "O209–Zn271": 2.12}, "broken_bonds_angstrom": {"O82–Al149": 2.64, "O118–Al143": 2.8, "Al146–O213": 2.54}, "largest_move_of_a_host_atom_angstrom": {"within 5 Å": 0.73, "beyond": 0.28}, "included_correction_for_periodic_images_eV": 0.26, "near_atoms_angstrom": {"Zn271": [0.0, 0.0, 0.0], "O123": [-0.97, 0.3, -1.72], "O118": [0.67, -1.86, 0.39], "O209": [0.08, 1.99, 0.71], "O73": [2.05, 0.56, -0.35], "O69": [-1.91, -0.59, 1.16], "O257": [0.67, -0.36, 2.65], "Al166": [1.59, 2.25, -0.46], "Al191": [1.17, -2.44, -1.18], "In27": [-0.56, -2.01, 2.15], "Ga32": [0.58, 1.55, 2.54], "Al175": [0.04, -0.38, -3.06], "O139": [0.66, 2.33, -1.92], "O255": [1.47, -1.23, -2.45], "Al148": [-1.82, 2.57, 1.0], "O269": [-2.42, -1.87, -1.36], "Al170": [-2.87, -1.81, 0.3], "O89": [3.72, -1.29, 1.07], "O86": [2.69, -3.29, -0.84], "Al143": [3.0, -3.28, 1.02], "O96": [2.71, -2.68, 2.73], "O136": [2.13, -4.85, 1.1], "Al189": [-3.13, 1.58, -4.78], "Al176": [-1.77, -1.51, -5.58], "O92": [4.66, -4.02, 1.11], "Al186": [-1.85, 3.76, -5.96], "O213": [-3.67, 3.24, -5.47], "Al167": [-4.49, 4.36, -4.34], "Al153": [-0.41, -0.74, -7.87], "O82": [-2.12, -1.58, -7.6], "Al172": [-1.54, -3.34, -7.91], "Al171": [-4.12, -2.28, -7.37], "O133": [-2.36, 3.82, -7.7], "O113": [-3.66, 1.42, -8.51], "Al146": [-4.04, 3.14, -7.98], "O115": [5.33, 2.37, -7.68], "O204": [-1.72, -2.99, -9.67], "O134": [-4.44, -1.81, -9.16], "Al149": [-2.95, -1.8, -10.1], "O105": [-2.33, -0.23, -10.5], "O225": [-4.28, 4.19, -9.42], "O130": [-3.01, -2.31, -11.81]}}, "change of HSE06's formation energy in a cell of twice the area, eV": 0.07, "higher_forms_without_the_electronic_search": {"HSE06": [{"eV_higher": 0.05, "net_spin_moment_mu_B": 0, "new_bonds_angstrom": {"O69–Zn271": 2.19, "O73–Zn271": 2.11, "O82–Al176": 2.07, "O123–Zn271": 2.0, "Al166–O236": 2.08, "O209–Zn271": 2.09}, "broken_bonds_angstrom": {"O82–Al149": 2.64, "Al146–O213": 2.61}}]}}], "charges_tried_and_not_held": {"HSE06": {"+1": "an electron lay in the stack's own empty states, wholly or in part"}, "r²SCAN": {"+1": "an electron lay in the stack's own empty states, wholly or in part", "0": "an electron lay in the stack's own empty states, wholly or in part"}}, "agreement_of_the_functionals": {"formation_energies_of_one_sign": "1 of 1"}, "run_times": ["r²SCAN relaxation in our DFT code, 8 runs (270 to 271 atoms): 85 to 398 s each on 16 vCPUs (AMD EPYC, Intel Xeon).", "search of the defect's forms with the learned potential PET-MAD, 2 runs (271 atoms): 431 to 604 s each on 16 vCPUs (AMD EPYC).", "r²SCAN single point with a search for lower states in our DFT code, 2 runs (270 to 271 atoms): 137 to 165 s each on 16 vCPUs (AMD EPYC).", "r²SCAN rough single points on the proposed forms in our DFT code, 6 runs (271 atoms): 107 to 375 s each on 16 vCPUs (AMD EPYC, Intel Xeon).", "relaxations with a learned potential, and not DFT, 2 runs (271 atoms): 9 to 14 s each on one shared H100.", "HSE06 relaxation in our DFT code, 2 runs (270 to 540 atoms): 25 to 29 s each on one H200.", "HSE06 single point with a search for lower states in our DFT code, 2 runs (270 to 271 atoms): 588 to 1,902 s each on 32 vCPUs (AMD EPYC, Intel Xeon).", "HSE06 relaxation in our DFT code, 2 runs (271 atoms): 712 to 1,183 s each on 16 vCPUs (Intel Xeon 6975P-C, Intel Xeon Platinum 8488C).", "HSE06 relaxation in our DFT code (271 atoms): 733 s on 32 vCPUs (AMD EPYC).", "HISS single point with a search for lower states in our DFT code (271 atoms): 53 s on one H100.", "HISS single point with a search for lower states in our DFT code (270 atoms): 559 s on 32 vCPUs (AMD EPYC).", "TASK single point with a search for lower states in our DFT code (271 atoms): 15 s on one H100.", "TASK single point with a search for lower states in our DFT code (270 atoms): 145 s on 16 vCPUs (AMD EPYC).", "r²SCAN relaxation in our DFT code (270 atoms): 23 s on one H100.", "HSE06 relaxation in our DFT code (541 atoms): 62 s on one H100."]}